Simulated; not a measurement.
{"formula": "Sr6Bi2SbN", "space_group": "P2_1/c", "property": "electric field gradients and quadrupole couplings", "method": {"name": "r²SCAN+rVV10", "program": "dft", "known_error": "In our tests on 74 crystals, 83 quadrupole couplings of various elements lay typically 10% from the measured ones, and within 25% four times in five, though small ones can be far off."}, "notes": ["The gradients are for atoms at rest. Vzz is the tensor's principal value of largest size. A coupling is the size of eQVzz/h, for the isotope's tabulated quadrupole moment Q (Stone, IAEA, INDC(NDS)-0833, 2021, and for Bi arXiv:2503.19488). A site's number counts its element's sites in the structure's order. The gradients are calculated with harder PAW data than usual, which can change the gradients at elements other than Bi by about a tenth.", "Spin–orbit coupling is left out, which can move the gradients at and beside Bi and Sb. In our tests it moved some heavy elements' by next to nothing, and Bi's in Bi₂Se₃ by over half.", "The remaining notes are on the crystal's structure and ground state.", "Without spin–orbit coupling, the gap in r²SCAN+rVV10 of a compound of Pb, Bi or Po can be far wider than the real one, as it is in PbTe and Bi₂Te₃.", "With spin–orbit coupling a gap in r²SCAN+rVV10 is usually too narrow, so it needn't be nearer the real one than the gap without."], "caution": "Some of these results are doubtful; see the notes after them.", "structure": {"cell": {"a": 7.754, "b": 8.151, "c": 13.561, "beta": 124.93}, "sites": [["Sr", "4e", 0.1713, 0.1754, 0.4526], ["Sr", "4e", 0.2774, 0.72, 0.4482], ["Sr", "4e", 0.3699, 0.0356, 0.2742], ["Bi", "4e", 0.2321, 0.0634, 0.7497], ["Sb", "2a", 0, 0, 0], ["N", "2d", 0.5, 0, 0.5]], "relaxed_in": "r²SCAN+rVV10", "starting_structure": "a calculated one from the Alexandria database"}, "values": {"sites": {"Sr1": {"Vzz_1e21_V_per_m2": -11.5, "asymmetry": 0.15, "isotope": "87Sr", "quadrupole_coupling_size_MHz": 84.9, "highest_NQR_line_MHz": 14.1}, "Sr2": {"Vzz_1e21_V_per_m2": -11.1, "asymmetry": 0.08, "isotope": "87Sr", "quadrupole_coupling_size_MHz": 81.9, "highest_NQR_line_MHz": 13.6}, "Sr3": {"Vzz_1e21_V_per_m2": -12.3, "asymmetry": 0.55, "isotope": "87Sr", "quadrupole_coupling_size_MHz": 90.6, "highest_NQR_line_MHz": 14.7}, "Bi": {"Vzz_1e21_V_per_m2": -10.9, "asymmetry": 0.42, "Vzz_axis": "at 42° to its shortest bond (to Sr)", "isotope": "209Bi", "quadrupole_coupling_size_MHz": 111, "highest_NQR_line_MHz": 18.3}, "Sb": {"Vzz_1e21_V_per_m2": 6.49, "asymmetry": 0.85, "isotope": "121Sb", "quadrupole_coupling_size_MHz": 85.2, "highest_NQR_line_MHz": 23.1}, "N": {"Vzz_1e21_V_per_m2": -0.84, "asymmetry": 0.98, "isotope": "14N", "quadrupole_coupling_size_MHz": 0.414, "highest_NQR_line_MHz": 0.412}}}, "ground_state": {"method": "r²SCAN+rVV10", "program": "dft", "energy_above_hull_meV_per_atom": 116, "magnetic_order": "none"}, "notes_on_the_results": {"notes": ["By Löwdin's projections, Bi's p orbital along the axis of Vzz holds 1.34 electrons, and the two across it 1.31 each on average. These counts move charge from anions to cations, so they compare only between sites with like neighbours, and to about 0.03 electron. In our tests an imbalance of under 0.2 electron followed the gradient poorly.", "Where the asymmetry is near 1, Vzz's sign and axis say little."]}, "run_times": {"this_property": ["r²SCAN+rVV10 single point with electric field gradients (20 atoms, 60 k-points, 800 eV cutoff): 33 s on 16 vCPUs (AMD EPYC).", "r²SCAN+rVV10 single point (20 atoms, 60 k-points): 31 s on 16 vCPUs (AMD EPYC).", "Together these used 17 vCPU-minutes."]}}